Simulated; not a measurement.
{"formula": "FeTaTe4", "space_group": "Pmn2_1", "property": "one free layer's structure and bands, and the energy to peel it off the crystal", "method": {"name": "r²SCAN+rVV10", "program": "dft", "known_error": "Layers with moments or a Hubbard U are all but untested against measurement, and in our tests of r²SCAN+rVV10 on others its exfoliation energies lay within the wide scatter of measurements for three crystals and 35% under the one measurement for a fourth, and of gapless layers only graphene has been compared, whose work function it put 0.3 eV too low."}, "notes": ["The layer's values leave out spin–orbit coupling.", "The free layer keeps the order of spins that it has within the crystal, though the crystal as a whole is antiferromagnetic, and no other was tried.", "r²SCAN can give a metal moments that the real one lacks, so the layer's may be false, and so may the bands that it has with them.", "The shortest contact between the crystal's layers is Te–Te.", "The layer was relaxed with about 14 Å of vacuum between its images, keeping its symmetry, and wasn't tested for distortions or unstable vibrations. Its cell is converged to about 0.3% by its stress, with any steps made between relaxations in fixed cells.", "The space group and the ground state are the bulk crystal's, as are the sizes of the errors in the later notes, though their warnings about the method hold for the layer too.", "The remaining notes are on the crystal's structure and ground state.", "r²SCAN+rVV10 can give a metal moments that are too large, or that the real one lacks, and can choose the wrong order."], "caution": "Some of these results are doubtful; see the notes after them.", "structure": {"free_layer": {"layer_group_in_its_standard_setting": "p2_1/m11", "cell": {"a": 3.642, "b": 12.447, "gamma": 90.0}, "columns": ["element", "x", "y", "height_Å", "moment_within_its_sphere_μB"], "atoms": [["Fe", 0.75, 0.3522, -0.067, 1.76], ["Fe", 0.25, 0.6478, 0.067, 1.76], ["Ta", 0.75, 0.8392, -0.081, -0.19], ["Ta", 0.25, 0.1608, 0.081, -0.19], ["Te", 0.25, 0.7793, -1.989, -0.03], ["Te", 0.25, 0.3068, -1.873, -0.04], ["Te", 0.75, 0.0417, -1.519, 0.0], ["Te", 0.75, 0.5419, -1.294, -0.22], ["Te", 0.25, 0.4581, 1.294, -0.22], ["Te", 0.25, 0.9583, 1.519, 0.0], ["Te", 0.75, 0.6932, 1.873, -0.04], ["Te", 0.75, 0.2207, 1.989, -0.03]], "relaxed_in": "r²SCAN+rVV10"}, "bulk_crystal": {"cell": {"a": 3.668, "b": 12.533, "c": 13.406}, "sites": [["Fe", "2a", 0, 0.0393, 0], ["Fe", "2a", 0, 0.2577, 0.4866], ["Ta", "2a", 0, 0.5557, 0.9996], ["Ta", "2a", 0, 0.7713, 0.4901], ["Te", "2a", 0, 0.0661, 0.3988], ["Te", "2a", 0, 0.1707, 0.8477], ["Te", "2a", 0, 0.3516, 0.1046], ["Te", "2a", 0, 0.3877, 0.642], ["Te", "2a", 0, 0.5673, 0.3873], ["Te", "2a", 0, 0.6973, 0.8512], ["Te", "2a", 0, 0.8477, 0.0873], ["Te", "2a", 0, 0.9158, 0.6359]], "relaxed_in": "r²SCAN+rVV10", "starting_structure": "a guess, made by putting other elements into another crystal's structure, and relaxing or resizing it with learned potentials"}}, "values": {"exfoliation_energy_meV_per_Å2": 23.8, "exfoliation_energy_meV_per_atom": 91, "layer_band_gap_eV": 0.0, "layer_states_at_fermi_level_per_eV_per_atom": 0.21, "layer_band_overlap_eV": 0.32, "layer_work_function_eV": 4.69, "layer_magnetic_order": "ferromagnetic", "layer_net_moment_μB_per_formula_unit": 0.87, "layer_thickness_between_outermost_nuclei_Å": 3.98, "layer_strain_when_freed_percent": -0.7, "layer_spacing_in_the_crystal_Å": 6.7, "shortest_contact_between_layers_Å": 3.81}, "ground_state": {"method": "r²SCAN+rVV10", "program": "dft", "energy_above_hull_meV_per_atom": 19, "magnetic_order": "antiferromagnetic", "kind_of_order_is_decided_in_this_method": false}, "notes_on_the_results": {"notes": ["The layer's bands overlap only slightly, and the method makes gaps too narrow, so the real layer may have one.", "The remaining notes are on the crystal's structure and ground state.", "The magnetic order is undecided, since the lowest states are too close to rank with confidence."]}, "run_times": {"this_property": ["r²SCAN+rVV10 single point, 14 runs (spin-polarised): from 27 s (12 atoms, 75 k-points, cell with vacuum) to 8.3 min (24 atoms, 375 k-points) on 16 vCPUs (AMD EPYC), summing to 72 min.", "r²SCAN+rVV10 relaxation in a fixed cell, 4 runs (12 atoms, 75 k-points, spin-polarised, cell with vacuum): from 54 s (4 steps) to 67 s (5 steps) on 16 vCPUs (AMD EPYC), summing to 4.0 min.", "r²SCAN+rVV10 single point with band energies, 3 runs (12 atoms, 75 k-points, spin-polarised, cell with vacuum): from 48 s (bands at 34 k-points) to 56 s (bands at 44 k-points) on 16 vCPUs (AMD EPYC), summing to 2.6 min.", "Together these used 21 vCPU-hours."]}}